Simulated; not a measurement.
{"formula": "Sr2TeF2", "space_group": "I4/mmm", "property": "point defect", "of": {"defect": "N on Te's site"}, "method": {"name": "r²SCAN supercell at one k-point, searched from several starting structures in PBEsol, relaxed in VASP, given its energies by single points in our DFT code, corrected for its size, and set against HSE06's band edges", "program": "VASP 6.6.1 for the supercells' structures, with our DFT code for their energies, our DFT code for the band edges and the permittivity, and pydefect 0.10.1 for the correction", "known_error": "Twenty-four acceptors' levels were 0.26 eV from measured ones on average, and mostly too deep; formation energies were 0.5 eV off for Schottky and Frenkel pairs, nearly all in halides, and a like calculation of neutral oxygen vacancies was 0.8 eV off. All those tests but the oxygen vacancies' had VASP's energies for the supercells, and not our DFT code's. The cells weren't relaxed again in our DFT code, which would usually change the energies only slightly. A capture's relaxation and emission peak are more sensitive to that."}, "notes": ["Charges from +3 to −1 were calculated, in a supercell of 60 atoms whose images lie 11.8 Å apart. There, at one mean-value k-point, away from Γ, VASP relaxed 19 defect structures with PBEsol, and then, with r²SCAN, the best at each charge that the defect held. A relaxation stops, often at its first step in the second functional, once it is predicted to gain under 4 meV more in the first or 8 meV in the second, and that gain is counted. One that runs out of steps may have up to 50 meV left. The size correction (after Kumagai and Oba) uses a static permittivity of 10.7 to 11.8 by axis.", "F₂ and N₂ are taken as no richer than at 1000 K and 1 bar, and all else is at 0 K.", "The remaining notes are on the crystal's structure and ground state.", "The gap in r²SCAN is typically 20 to 30% too narrow, by our tests."], "caution": "Some of these results are doubtful; see the notes after them.", "structure": {"cell": {"a": 4.161, "c": 13.18}, "sites": [["Sr", "4e", 0, 0, 0.3534], ["Te", "2a", 0, 0, 0], ["F", "4d", 0, 0.5, 0.25]], "relaxed_in": "r²SCAN", "starting_structure": "a calculated one, made by putting other elements into a structure from the Materials Project or the Crystallography Open Database and relaxing it with the learned potential PET-OMat"}, "values": {"host_band_gap_eV": 3.12, "stable_charges": [2, 1, -1], "transition_levels": [{"charges": "+2/+1", "above_valence_band_eV": 0.04, "below_conduction_band_eV": 3.08}, {"charges": "+1/-1", "above_valence_band_eV": 1.88, "below_conduction_band_eV": 1.24}], "formation_energy_with_fermi_level_at_valence_band_top_eV": {"+3": null, "+2": 0.65, "+1": null, "0": 2.78, "-1": 4.44}, "formation_energy_with_fermi_level_in_mid_gap_eV": 2.24, "growth_for_these_energies": {"favours_the_defect": "most", "chemical_potentials_from_elements_at_0_K_eV": {"N": -1.03, "Te": -3.39}, "in_equilibrium_with": ["the phases into which the crystal would decompose, in its place", "N₂ gas at 1000 K and 1 bar", "solid SrTe from the Materials Project", "solid Sr₆N₂Te₃ (structure by analogy)"]}, "unpaired_electrons": {"+2": 1, "+1": null, "-1": 0}, "capture_of_a_carrier": {"charge_before": -1, "captures": "hole", "zero_phonon_line_eV": 1.66, "relaxation_energy_eV": 0.78, "mean_phonon_energy_meV": null, "huang_rhys_factor": null, "classical_barrier_to_nonradiative_capture_eV": null, "emission_peak_if_radiative_eV": 0.88, "emission_width_at_300_K_eV": 0.49}}, "ground_state": {"method": "r²SCAN", "program": "our DFT code", "energy_above_hull_meV_per_atom": 16, "magnetic_order": "none"}, "notes_on_the_results": {"notes": ["Aligned by the mean electrostatic potential, HSE06's valence-band top lies 0.26 eV below r²SCAN's, and its conduction-band bottom 0.06 eV above r²SCAN's, whose gap is 2.81 eV with the supercell's settings. These values leave out spin–orbit coupling, which narrows the ground state's gap by 0.04 eV. Unless it is said below, a deep level stays put while those edges move, so its depth changes by that edge's shift.", "The formation energies and levels are from single points in our DFT code with r²SCAN, at the same k-point, on the structures that VASP relaxed: the perfect cell's and the defect's at charges of +3, +2, +1, 0 and −1. The elements' energies are our DFT code's too, as the chemical potentials are. The structures, the spins, the orbitals that decide which states count and the relaxation that follows a capture are VASP's. So are r²SCAN's own gap and band edges above.", "The level (+1/−1) takes more than one electron at once (negative U), and there the charge 0 lies 0.22 eV higher.", "At a charge of −1, it has 5 Sr at 2.57 to 3.01 Å, 4 F at 2.98 Å and 4 Te at 4.32 Å, where Te had 8 Sr at 3.52 Å, 8 F at 3.90 Å and 4 Te at 4.16 Å (of which 4 Sr are now 4.65 Å away and 4 F are now 5.22 Å away), and lies 1.6 Å off the site. At a charge of +1, it has 1 Te at 2.14 Å, 4 Sr at 2.71 Å and 2 F at 3.34 Å, where Te had 8 Sr at 3.52 Å, 8 F at 3.90 Å and 4 Te at 4.16 Å (of which 4 Sr are now 5.17 to 5.20 Å away, 3 Te are now 4.44 to 5.95 Å away and 6 F are now 4.34 to 5.29 Å away), and lies 2.1 Å off the site. At a charge of +2, with one unpaired electron and 77% of the atoms' spin on one N and one Te, it has 1 Te at 2.04 Å, 4 Sr at 2.80 Å and 2 F at 3.32 Å, where Te had 8 Sr at 3.52 Å, 8 F at 3.90 Å and 4 Te at 4.16 Å (of which 4 Sr are now 5.19 to 5.22 Å away, 3 Te are now 4.44 to 6.01 Å away and 6 F are now 4.39 to 5.29 Å away), and lies 2.2 Å off the site.", "These energies put the crystal 16 meV per atom above its competing phases of other formulas, which is within the functional's error, so it is taken as level with them, which narrows the chemical potentials' range or fixes them.", "At a charge of −1 the defect can capture a hole from the valence-band top, which frees 1.66 eV. The atoms then rearrange, by 14.2 amu^½ Å in mass-weighted distance, and give 0.78 eV to phonons, so the emission peaks at 0.88 eV. Of that relaxation, 0.28 eV is the correction for the cell's size, mostly for the ions' polarisation beyond it. The motion and its forces are only those within the cell. An atom moves by 1.5 Å or more, so that distance is too long if a like site lies nearer. By the forces that set off that motion, the phonons' mean energy is 26 meV, and so the Huang–Rhys factor is 30. That makes the band 0.34 eV wide at half its height in the cold, and 0.49 eV at 300 K. The two states' parabolas cross 0.25 eV up, which is the classical barrier to capture without light. Any error in HSE06's gap passes into these energies. This capture is at the level (0/−1), 1.66 eV above the valence-band top and 1.46 eV below the conduction-band bottom. That isn't among the levels above, since the state at a charge of 0 misses being stable by 0.22 eV where it comes nearest. In that state, with one unpaired electron and 35% of the atoms' spin on one Te and one N, it has 1 Te at 2.23 Å, 4 Sr at 2.66 Å and 2 F at 3.35 Å, where Te had 8 Sr at 3.52 Å, 8 F at 3.90 Å and 4 Te at 4.16 Å (of which 4 Sr are now 5.11 Å away, 3 Te are now 4.54 to 6.15 Å away and 6 F are now 4.38 to 5.32 Å away), and lies 2.1 Å off the site. One pair of parabolas doesn't describe so long a move, so the phonons' energy, the Huang–Rhys factor and the barrier can't be trusted. In our tests in GaN, this method's emission peaks were 0.15 to 0.9 eV too low.", "That near the valence-band top, and at so high a charge, (+2/+1) may not lie in the gap at all, given the error of the correction for the cell's size.", "At a charge of +3, where it isn't stable, the last carriers may be the band's own, which only so small a cell holds near the defect. The level (+2/+1) lies inside r²SCAN's own valence band, and would leave the gap if it moved with that edge to HSE06's. At a charge of +1 and +2 it has moved so far that it is really an interstitial beside a vacancy. Only the nearest neighbours are listed, so longer bonds may be left out. HSE06 often makes so wide a gap too narrow, by a few tenths of an eV or, in the widest, by over 2 eV, so levels may lie further from one edge or both than is given, and one just inside the true gap may be missed. The edges' error also passes into the formation energies of charged states, and of those with a shallow or localised carrier.", "With two or more holes, this defect may have a lower structure than the search found, since the atoms around it can then bond or move in more ways than were tried. So the values that this is likeliest to change aren't given, and the others are for the structures that were found."]}, "run_times": {"this_property": ["Our DFT code, r²SCAN single point (5 atoms, 72 k-points): 5 s on 4 vCPUs (Intel Xeon).", "Our DFT code, HSE06 single point (5 atoms, 72 k-points): 7 s on 16 vCPUs (AMD EPYC).", "Our DFT code, r²SCAN single point with band energies (5 atoms, 147 k-points, bands at 4 k-points): 6 s on 4 vCPUs (Intel Xeon).", "Our DFT code, r²SCAN DFPT Γ-point phonons, permittivity and Born charges with their ground state (5 atoms, 72 k-points, 243-point k-mesh for the density and further k-points of its own for the field's response): 68 s on 4 vCPUs (Intel Xeon).", "pydefect, finite-size charge corrections, 20 runs: 2 to 3 s each on 4 vCPUs, summing to 45 s.", "Our DFT code, r²SCAN single point, 6 runs (60 atoms, 1 k-point): from 29 s to 86 s (spin-polarised, charged cell) on 4 vCPUs (Intel Xeon), summing to 5.2 min.", "Its runs, timed or not, include those on the perfect crystal, and any on an element, but not those behind its hull of competing phases."]}}